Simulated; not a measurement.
{"formula": "Hf2NbSe6", "space_group": "C2/m", "property": "one free layer's structure and bands, and the energy to peel it off the crystal", "method": {"name": "r²SCAN+rVV10", "program": "dft", "known_error": "Layers with moments or a Hubbard U are all but untested against measurement, and in our tests of r²SCAN+rVV10 on others its exfoliation energies lay within the wide scatter of measurements for three crystals and 35% under the one measurement for a fourth, and of gapless layers only graphene has been compared, whose work function it put 0.3 eV too low."}, "notes": ["The layer's values leave out spin–orbit coupling.", "The free layer keeps the order of spins that it has within the crystal, and no other was tried.", "r²SCAN can give a metal moments that the real one lacks, so the layer's may be false, and so may the bands that it has with them.", "The shortest contact between the crystal's layers is Se–Se.", "The layer was relaxed with about 14 Å of vacuum between its images, keeping its symmetry, and wasn't tested for distortions or unstable vibrations. Its cell is converged to about 0.3% by its stress, with any steps made between relaxations in fixed cells.", "The space group and the ground state are the bulk crystal's, as are the sizes of the errors in the later notes, though their warnings about the method hold for the layer too."], "caution": "Some of these results are doubtful; see the notes after them.", "structure": {"free_layer": {"layer_group_in_its_standard_setting": "c2/m11", "cell": {"a": 3.657, "b": 19.078, "gamma": 90.0}, "columns": ["element", "x", "y", "height_Å", "moment_within_its_sphere_μB"], "atoms": [["Hf", 0.0, 0.1652, -0.008, -0.01], ["Hf", 0.5, 0.6652, -0.008, 0.01], ["Hf", 0.0, 0.8348, 0.008, -0.01], ["Hf", 0.5, 0.3348, 0.008, 0.01], ["Nb", 0.0, 0.5, 0.0, 0.16], ["Nb", 0.5, 0.0, 0.0, -0.16], ["Se", 0.0, 0.3914, -1.594, 0.0], ["Se", 0.5, 0.8914, -1.594, 0.0], ["Se", 0.0, 0.7223, -1.592, 0.0], ["Se", 0.5, 0.2223, -1.592, 0.0], ["Se", 0.0, 0.0534, -1.584, 0.01], ["Se", 0.5, 0.5534, -1.584, -0.01], ["Se", 0.0, 0.9466, 1.584, 0.01], ["Se", 0.5, 0.4466, 1.584, -0.01], ["Se", 0.0, 0.2777, 1.592, 0.0], ["Se", 0.5, 0.7777, 1.592, 0.0], ["Se", 0.0, 0.6086, 1.594, 0.0], ["Se", 0.5, 0.1086, 1.594, 0.0]], "relaxed_in": "r²SCAN+rVV10"}, "bulk_crystal": {"cell": {"a": 16.506, "b": 3.657, "c": 7.672, "beta": 106.51}, "sites": [["Hf", "4i", 0.3352, 0, 0.6693], ["Nb", "2a", 0, 0, 0], ["Se", "4i", 0.1648, 0, 0.0788], ["Se", "4i", 0.1661, 0, 0.5821], ["Se", "4i", 0.5025, 0, 0.7558]], "relaxed_in": "r²SCAN+rVV10", "starting_structure": "a calculated one from the Alexandria database"}}, "values": {"exfoliation_energy_meV_per_Å2": 18.7, "exfoliation_energy_meV_per_atom": 73, "exfoliation_energy_from_a_better_stacking_meV_per_Å2": 21.1, "layer_band_gap_eV": 0.0, "layer_states_at_fermi_level_per_eV_per_atom": 0.36, "layer_work_function_eV": 5.22, "layer_magnetic_order": "antiferromagnetic", "layer_thickness_between_outermost_nuclei_Å": 3.19, "layer_strain_when_freed_percent": 0.0, "layer_spacing_in_the_crystal_Å": 6.36, "shortest_contact_between_layers_Å": 3.8}, "ground_state": {"method": "r²SCAN+rVV10", "program": "dft", "energy_above_hull_meV_per_atom": 59, "magnetic_order": "antiferromagnetic", "kind_of_order_is_decided_in_this_method": false}, "notes_on_the_results": {"notes": ["By an estimate from runs of rigid layers, the crystal would gain 2.4 meV/Å² by sliding its layers to another stacking.", "The cell given is the layer's magnetic one, with 2 times the area of its chemical cell.", "The remaining notes are on the crystal's structure and ground state.", "The magnetic order is undecided, since the lowest states are too close to rank with confidence. DFT often gives a metal weak moments that the real one lacks, so this one's may not be real."]}, "run_times": {"this_property": ["r²SCAN+rVV10 single point, 12 runs (18 atoms, spin-polarised): from 30 s (45 k-points, cell with vacuum) to 4.8 min (495 k-points) on 16 vCPUs, summing to 28 min.", "r²SCAN+rVV10 relaxation in a fixed cell, 3 runs (18 atoms, 45 k-points, spin-polarised, cell with vacuum): from 38 s (4 steps) to 54 s (5 steps) on 16 vCPUs, summing to 2.3 min.", "r²SCAN+rVV10 single point with band energies (18 atoms, 45 k-points, bands at 86 k-points, spin-polarised, cell with vacuum): 1.8 min on 16 vCPUs (AMD EPYC).", "Together these used 8.7 vCPU-hours."]}}